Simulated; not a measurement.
{"formula": "K2InCl3", "space_group": "Pmmn", "property": "orbital make-up of the electronic states", "method": {"name": "r²SCAN+rVV10, with Löwdin's projections of the states", "program": "our DFT code", "known_error": "In our tests on 61 crystals, our DFT code and VASP agreed within 0.05 eV on a centre and 1 point on a share nine times in ten, but another choice of orbitals often changes a share by 10 to 60% of itself, and typically moves a centre by 0.1 eV, or by 0.3 for an early metal's d and 0.7 for a metal's p."}, "notes": ["Our DFT code projects the states on free atoms' orbitals, made orthogonal by Löwdin's method, and our own script averages over energy, so counts and shares are approximate.", "A shell's centre is the mean energy of the middle 80% of its filled states, over all its element's atoms, and its marks are the means around their 10% and 90% points. Its count includes its share of the bonds, so a formally empty shell has one too.", "Energies are from the valence-band top, and states are counted down to −17 eV. A shell may have gaps between its marks, so its centre is a mean and needn't be a level. Weight in a distant band can pull a mark far out, and the centre too.", "The shares of the highest filled and the lowest empty state are means over any states that are degenerate with them. Those within 0.3 eV can differ, since a flatter band nearby can outweigh that state.", "The rest of the states lies in shells that aren't named, such as most elements' outer s, or in no orbital, as between the atoms. Most metals' empty p shells aren't projected on, so their neighbours' counts and shares take in part of that weight.", "These states are calculated without spin–orbit coupling, which would split In 5p.", "The remaining notes are on the crystal's structure and ground state.", "The gap of a halide in r²SCAN+rVV10 is typically 25 to 35% too narrow, by our tests."], "caution": "The crystal's structure or ground state is in some doubt; see the notes after the results.", "values": {"filled_shells": {"K 3p": {"electrons_per_atom": 6.0, "centre_eV": -12.98, "lower_mark_eV": -13.1, "upper_mark_eV": -12.9}, "In 5s": {"electrons_per_atom": 1.8, "centre_eV": -2.37, "lower_mark_eV": -4.8, "upper_mark_eV": -0.2}, "In 5p": {"electrons_per_atom": 0.9, "centre_eV": null, "lower_mark_eV": null, "upper_mark_eV": -1.1}, "Cl 3p": {"electrons_per_atom": 5.7, "centre_eV": -2.71, "lower_mark_eV": -3.7, "upper_mark_eV": -2.0}}, "shares_within_0.3_eV_of_the_valence_band_top_percent": {"In 5s": 50, "Cl 3p": 41, "In 5p": 6, "the rest": 3}, "shares_within_0.3_eV_of_the_conduction_band_bottom_percent": {"In 5p": 70, "Cl 3p": 10, "In 5s": 1, "the rest": 19}, "shares_of_the_highest_filled_state_percent": {"In 5s": 52, "Cl 3p": 41, "In 5p": 6, "the rest": 1}, "shares_of_the_lowest_empty_state_percent": {"In 5p": 74, "Cl 3p": 12, "the rest": 13}}, "structure": {"origin_choice": 2, "cell": {"a": 4.375, "b": 13.18, "c": 6.315}, "sites": [["K", "4e", 0.25, 0.5876, 0.243], ["In", "2a", 0.25, 0.25, 0.2972], ["Cl", "2a", 0.25, 0.25, 0.8648], ["Cl", "4e", 0.25, 0.5779, 0.747]], "relaxed_in": "r²SCAN+rVV10", "starting_structure": "a calculated one from the Alexandria database"}, "ground_state": {"method": "r²SCAN+rVV10", "program": "our DFT code", "energy_above_hull_meV_per_atom": 48, "magnetic_order": "none"}, "notes_on_the_results": {"notes": ["Part of In 5p lies far down, among the s bands, which pull its lower mark down to −15.0 eV, and can pull its centre too, which comes out at −4.82 eV, so neither is given as a value.", "The highest energy at which K 3p holds most of the states is −12.77 eV, and the next band begins 7.85 eV above that.", "The remaining notes are on the crystal's structure and ground state.", "The crystal's relaxation moved far from the starting structure."]}, "run_times": {"this_property": ["Our DFT code, r²SCAN+rVV10 single point with density of states (12 atoms, 72 k-points, 585-point k-mesh for the density of states): 19 s on 16 vCPUs (AMD EPYC)."]}}